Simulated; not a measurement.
{"formula": "Ti6C2O2N", "space_group": "C2/m", "property": "optical response and colour of a metal", "method": {"name": "r²SCAN", "program": "dft", "known_error": "In our tests on 21 metals, its reflectance near 633 nm missed the measured one by 4 percentage points in the median, but by 19 to 28 in copper, TiN and AuAl₂, and in an earlier test by 38 in VN."}, "notes": ["The spectrum is that of independent particles, without local fields or spin–orbit coupling. The free electrons' damping isn't calculated, but taken as 0.1 eV. The transitions between bands are smeared by 0.1 eV, and their lifetimes, which would smooth peaks and dips, are left out.", "A reflectance is a flat surface's at normal incidence, and the colour is that of its mirror reflection in daylight. They and ε are means over polarisations. The film is free-standing and has that mean ε, and the sunlight is AM1.5G. The sphere is far smaller than the wavelength, and a value for a range is a mean over photon energy.", "The lowest plasmon is taken as the first energy at which ε₁ rises through zero with an ε₂ under 2, or under 5 if that zero is sharp. The strongest peak of energy loss can lie far higher. Over 8 eV ε₁ often grazes zero, so the plasmon can be many eV wide, and another zero could have counted. Its energy hasn't been tested against measurement."], "structure": {"cell": {"a": 5.258, "b": 9.045, "c": 5.212, "beta": 109.54}, "sites": [["Ti", "4i", 0.2502, 0, 0.7705], ["Ti", "8j", 0.2427, 0.1708, 0.2375], ["C", "4g", 0, 0.3336, 0], ["O", "4h", 0, 0.1654, 0.5], ["N", "2a", 0, 0, 0]], "relaxed_in": "r²SCAN", "starting_structure": "a calculated one from the Alexandria database"}, "values": {"unscreened_plasma_energy_of_free_electrons_eV": 3.57, "least_unscreened_plasma_energy_over_polarisations_eV": 2.62, "polarisation_of_plasmon_and_onset": "in the direction in which the crystal conducts best", "lowest_plasmon_eV": 13.38, "interband_onset_eV": null, "reflectance_percent": {"450 nm": 49, "550 nm": 57, "633 nm": 59, "650 nm": 60}, "permittivity_at_633_nm": {"ε1": -4.8, "ε2": 16}, "interband_ε2": {"0.5 eV": 76, "0.75 eV": 52, "1 eV": 44, "1.25 eV": 32, "1.5 eV": 21, "2 eV": 16, "3 eV": 7.8, "5 eV": 6.8}, "plasmonic_quality_−ε1/ε2_at_633_nm": 0.3, "colour_CIELAB": {"L*": 80, "a*": -1, "b*": 7, "C*": 7}, "sunlight_absorbed_by_an_opaque_piece_percent": 39, "daylight_through_a_10_nm_film_percent": 29, "width_of_hyperbolic_range_eV": 0.0, "absorption_of_a_small_sphere_in_water_um2_per_um3": {"400 to 700 nm": 24, "700 to 1350 nm": 5.0}, "mean_interband_ε2_from_800_to_2500_nm": 43}, "ground_state": {"method": "r²SCAN", "program": "dft", "energy_above_hull_meV_per_atom": 9, "magnetic_order": "none"}, "notes_on_the_results": {"notes": ["The free electrons' plasma energy is 3.57 eV (4.0 along b, 4.0 along a and 2.6 perpendicular to the ab plane). The plasmon is given for light polarised in the direction in which the crystal conducts best. That polarisation's ε₁ first rises through zero at 3.30 eV, but with an ε₂ of 5.3 that is too damped to count as a plasmon. The lowest zero that is sharp, or has little loss, is the plasmon at 13.38 eV.", "Up to 8 eV, the mean ε₂ of the transitions between bands has a local peak of 9.3 at 6.0 eV. For light polarised in the direction in which the crystal conducts best, the ε₂ of the transitions between bands is already over 1 at 0.3 eV, the lowest energy that is looked at, so no onset is given. A clear window, in which it stays under 1 just above the plasmon, is looked for only where the plasmon lies under 5 eV.", "At 633 nm, by axis, ε is −8.5 + 14i along b, −7.3 + 14i along a and 1.3 + 21i perpendicular to the ab plane. Depending on the polarisation, the reflectance runs from 53 to 63%, a contrast of 9 points by the unrounded values.", "Between 0.5 and 5 eV, a small sphere of it in water absorbs with its most prominent peak at 3.24 eV, where its cross-section for each volume is 48 μm² per μm³ and ε is −2.0 + 6.6i for the polarisation that absorbs most. The sphere's plasmon needs ε₁ near −3.5 and a small ε₂.", "From 5.69 eV to 6.33 eV, ε₁ is negative for one polarisation and positive for another, and that is the widest of several such stretches. But to count as hyperbolic it has to be larger in size than ε₂ in both, and no such range is 0.05 eV wide. Within that stretch it comes nearest at 6.05 eV, where ε is −1.6 + 8.8i perpendicular to the ab plane and 1.7 + 9.3i along a."]}, "run_times": {"this_property": ["r²SCAN single point with independent-particle optics (11 atoms, 525 k-points, 120 bands, k·p interpolation between the k-points): 39 s on 16 vCPUs (AMD EPYC)."]}}